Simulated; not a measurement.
{"formula": "Ti4MnIr5", "space_group": "P4/mmm", "property": "electric field gradients and quadrupole couplings", "method": {"name": "r²SCAN", "program": "dft", "known_error": "These runs use the DFT code's usual PAW data, as the ground state did."}, "notes": ["The gradients are for atoms at rest. Vzz is the tensor's principal value of largest size. A coupling is the size of eQVzz/h, for the isotope's tabulated quadrupole moment Q (Stone, IAEA, INDC(NDS)-0833, 2021). A site's number counts its element's sites in the structure's order.", "Spin–orbit coupling is left out, which can move the gradients at and beside Ir. In our tests it moved some heavy elements' by next to nothing, and Bi's in Bi₂Se₃ by over half.", "The gradients are those of the magnetic state, whose order, uneven filling of the orbitals or slight distortion can give a site a gradient or an asymmetry that the structure's symmetry forbids. Where it makes a site's atoms differ, the largest is given. An NQR line leaves out the hyperfine field of that order, which would split it.", "The remaining notes are on the crystal's structure and ground state.", "r²SCAN can give a metal moments that are too large, or that the real one lacks, and can choose the wrong order."], "caution": "Some of these results are doubtful; see the notes after them.", "structure": {"cell": {"a": 3.167, "c": 14.768}, "sites": [["Ti", "2g", 0, 0, 0.1965], ["Ti", "2g", 0, 0, 0.3999], ["Mn", "1a", 0, 0, 0], ["Ir", "1d", 0.5, 0.5, 0.5], ["Ir", "2h", 0.5, 0.5, 0.1024], ["Ir", "2h", 0.5, 0.5, 0.3008]], "relaxed_in": "r²SCAN", "starting_structure": "a calculated one from the Alexandria database"}, "values": {"sites": {"Ti1": {"Vzz_1e21_V_per_m2": 0.9, "asymmetry": 0.0, "isotope": "49Ti", "quadrupole_coupling_size_MHz": 5.39, "highest_NQR_line_MHz": 1.16}, "Ti2": {"Vzz_1e21_V_per_m2": 0.56, "asymmetry": 0.0, "isotope": "49Ti", "quadrupole_coupling_size_MHz": 3.36, "highest_NQR_line_MHz": 0.72}, "Mn": {"Vzz_1e21_V_per_m2": 0.5, "asymmetry": 0.0, "isotope": "55Mn", "quadrupole_coupling_size_MHz": 4.01, "highest_NQR_line_MHz": 1.2}, "Ir1": {"Vzz_1e21_V_per_m2": -12.2, "asymmetry": 0.0, "Vzz_axis": "along c (towards a neighbouring Ir)", "isotope": "191Ir", "quadrupole_coupling_size_MHz": 241, "highest_NQR_line_MHz": 120}, "Ir2": {"Vzz_1e21_V_per_m2": -13.8, "asymmetry": 0.0, "Vzz_axis": "along c (towards a neighbouring Ir)", "isotope": "191Ir", "quadrupole_coupling_size_MHz": 271, "highest_NQR_line_MHz": 136}, "Ir3": {"Vzz_1e21_V_per_m2": -13.7, "asymmetry": 0.0, "Vzz_axis": "along c (towards a neighbouring Ir)", "isotope": "191Ir", "quadrupole_coupling_size_MHz": 271, "highest_NQR_line_MHz": 135}}}, "ground_state": {"method": "r²SCAN", "program": "dft", "energy_above_hull_meV_per_atom": 55, "magnetic_order": "ferromagnetic", "kind_of_order_is_decided_in_this_method": false}, "notes_on_the_results": {"notes": ["By Löwdin's projections in the DFT code, Ir1's d orbitals hold 8.02 electrons, and dxy + dx²−y² − (dxz + dyz)/2 − dz² is +0.08, with z along the axis of Vzz; Ir2's d orbitals hold 8.07 electrons, and dxy + dx²−y² − (dxz + dyz)/2 − dz² is +0.01, with z along the axis of Vzz; Ir3's d orbitals hold 8.02 electrons, and dxy + dx²−y² − (dxz + dyz)/2 − dz² is +0.07, with z along the axis of Vzz. These counts move charge from anions to cations, so they compare only between sites with like neighbours, and to about 0.03 electron. A positive imbalance makes Vzz more positive, but uneven p orbitals, which aren't counted, often outweigh it.", "The gradient at Ir1, Ir2 and Ir3 is less sure than the known error says.", "At Ti1, Ti2 and Mn, a coarser mesh of k-points may change the gradient by up to a quarter, or by 0.04 × 10²¹ V/m² where it is small.", "The remaining notes are on the crystal's structure and ground state.", "The magnetic order is undecided, since the lowest states are too close to rank with confidence."]}, "run_times": {"this_property": ["r²SCAN single point with electric field gradients (10 atoms, 2,592 k-points, spin-polarised): 5.7 min on 4 vCPUs (Intel Xeon).", "r²SCAN single point with electric field gradients on a coarser k-mesh as a check (10 atoms, 1,176 k-points, spin-polarised): 2.4 min on 4 vCPUs (Intel Xeon).", "r²SCAN single point (10 atoms, 576 k-points, spin-polarised): 1.8 min on 4 vCPUs (AMD EPYC).", "Together these used 39 vCPU-minutes."]}}